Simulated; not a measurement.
{"formula": "CuCl", "space_group": "F-43m", "property": "relaxed structure and ground state", "method": {"name": "HSEsol", "program": "dft", "in_general": "The crystal is relaxed with density functional theory in a plane-wave PAW code, using HSEsol, a hybrid of PBEsol with a quarter of exact exchange at short range, with spin. DFT starts from a learned potential's guess (PET-MAD or PET-OMat) where that lies near the starting structure, and from the starting structure too where the guess goes far. A few collinear magnetic orders are tried wherever a moment survives, and the relaxation keeps the starting symmetry unless such an order lowers it. All this is at 0 K, for perfectly ordered crystals, without zero-point energy, spin–orbit coupling, a Hubbard U or long-range dispersion forces. Here r²SCAN relaxes each crystal first and searches its magnetic orders. HSEsol then relaxes it again on a coarser k-mesh, and its energy is corrected to the usual mesh by the change that r²SCAN shows between the two. In HSE06, where we tested it, that leaves an error of about 2 meV per atom in an insulator, and up to 20 in a metal. Where both functionals give a crystal no moments and a gap of over 0.15 eV, and r²SCAN shows that the coarser mesh displaces its structure, that is corrected in the same way.", "caveats": ["HSEsol keeps HSE06's screening length, which HSE06's authors chose partly by its agreement with 13 solids' measured band gaps, and this crystal may have been among them."]}, "structure": {"cell": {"a": 5.343}, "sites": [["Cu", "4a", 0, 0, 0], ["Cl", "4c", 0.25, 0.25, 0.25]], "relaxed_in": "HSEsol", "starting_structure": "a measured one from the Crystallography Open Database", "before_relaxation": {"space_group": "F-43m", "cell": {"a": 5.42}, "sites": [["Cu", "4a", 0, 0, 0], ["Cl", "4c", 0.25, 0.25, 0.25]]}}, "values": {"volume_Å3_per_atom": 19.07, "density_g_per_cm3": 4.31, "formation_energy_eV_per_atom": -0.657, "band_gap_eV": 2.29, "least_direct_gap_eV": 2.29, "magnetic_order": "none"}, "measured": ["Measured at an unlisted temperature: a = 5.420 Å (Hull and Keen, Physical Review B, 1994; COD 9013925). The relaxed volume is 4.2% smaller."], "notes_on_the_results": {"notes": ["Relaxed CuCl: space group F-43m, 2 atoms in the primitive cell, 19.07 Å³ per atom, 4.31 g/cm³", "Neighbours: Cu has 4 Cl at 2.31 Å [CuCl₄ tetrahedron]. Cl has 4 Cu at 2.31 Å. The shortest Cu–Cu distance is 3.78 Å.", "Formation energy: −0.657 eV per atom, from fcc Cu (space group Fm-3m) and Cl₂ molecules.", "Magnetism: no moments. No lower state with moments came from a search in r²SCAN, or from a start with high spins in HSEsol.", "r²SCAN had relaxed the crystal to 19.22 Å³ per atom.", "Band gap (HSEsol): 2.29 eV, direct, at Γ. On this structure r²SCAN's gap is 0.99 eV, and direct."]}, "run_times": {"this_calculation": ["r²SCAN single point, 8 runs: from 1 s (2 atoms, 8×8×8 k-mesh, light settings) to 10 s (4 atoms, 256 k-points, spin-polarised, light settings) on 4 vCPUs, summing to 27 s.", "r²SCAN relaxation (2 atoms, 8×8×8 k-mesh, 4 steps): 6 s on 4 vCPUs (Intel Xeon).", "HSEsol single point, 5 runs (2 atoms): from 4 s (6×6×6 k-mesh) to 9 s (6×6×6 k-mesh, spin-polarised) on 16 vCPUs (Intel Xeon), summing to 27 s.", "PBEsol+U single point (2 atoms, 4×4×4 k-mesh, spin-polarised): 1 s on 4 vCPUs (Intel Xeon).", "HSEsol relaxation (2 atoms, 6×6×6 k-mesh, 4 steps): 14 s on 16 vCPUs (Intel Xeon).", "r²SCAN single point with band energies, 2 runs (2 atoms, 8×8×8 k-mesh): 3 s (bands at 108 k-points) and 6 s (bands at 2 k-points) on 4 vCPUs (Intel Xeon).", "Together these used 14 vCPU-minutes."]}}